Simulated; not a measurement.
{"step": "CCCC(C)O* → CCCCC* + O*", "face": "θ-CuAl₂(101)", "about": "Part of a network of reactions for the thermal atomic layer deposition of CuAl2 on itself. The slab was cut from the crystal at rev-vdW-DF2's lattice (a = 6.044, c = 4.870 Å), and is 6.3 Å thick, with its lowest 42% of atoms held and Al and Cu outermost. In rev-vdW-DF2 its surface energy is 20% above that of the lowest face that was tried, (001), at chemical potentials midway between those of the film's equilibria with its two neighbouring solids. In rev-vdW-DF2's tests of this slab with Cl, CO and an adatom, a finer k-mesh than the energies' moved an energy of adsorption by up to 0.03 eV (2.5%), a wider cell (where the site was the same) by 0.01 eV (1.1%), and more held layers by 0.11 eV (10.4%), where the percentages are of those energies' mean size. By rev-vdW-DF2's static energies this ending would take up more Al even at the film's Al-poor limit, so a lone fragment here binds to a face that would probably be partly covered. The film is taken to be this form of the crystal, though it may grow in another, or be amorphous.", "method": "Plane-wave PAW DFT in our DFT code. rev-vdW-DF2 made the structures and vibrations, from starts that learned potentials proposed, and r²SCAN+rVV10, optB88-vdW and RPBE are single points on those structures. optB88-vdW is close kin to rev-vdW-DF2, so their agreement shows little, and RPBE has no dispersion, so it binds large fragments too weakly. A star marks what is adsorbed. Each fragment is alone in its cell on a clean face, where a film that grows is crowded and rough. Energies are electronic, with no zero-point energy unless they say so. The slab is Al48Cu24, with its lowest 30 atoms held, in a cell of 1.41 nm² by 20 Å, with a dipole correction. Its k-mesh is 2×2 shifted for structures and 3×3 shifted for energies, which are extrapolated from a Gaussian smearing of 0.2 eV. Each energy had a search for lower electronic states. rev-vdW-DF2's also tested for a magnet, and the other methods have spin only where it found one. Wavenumbers are with the slab held still, so by the reduced mass the stretch of a bond to one of its atoms is too low, by up to about half where that atom is much the lighter. Reactants and products are each at their lowest found, and apart, from runs that aren't among those timed here. Atoms count as bonded within 1.22 times the sum of their covalent radii plus 0.1 Å, and hollows of different stacking aren't told apart.", "search": "The learned potential PET-MAD began 18 scans and 40 guesses with the bonds half made, and refined the lowest, which it also tried at 24 other places. Another learned potential climbed from 32 copies of the lowest tops. DFT tried 3 of the lowest paths, and a lower one may exist. Moves between sites and conformers are taken to be faster than the step. One calculator jumped between all these structures, which is the likely cause of any warning on its trajectory's energy.", "known_errors": ["Against 15 barriers of small molecules on Ru, Rh, Ir and NiAl, derived from measurements (three are those of functionals that match molecular beams, one of them RPBE), the mean absolute error was 0.41 eV (46% of the mean size) in rev-vdW-DF2, 0.50 (55%) in r²SCAN+rVV10, 0.35 (39%) in optB88-vdW and 0.16 (18%) in RPBE. On average rev-vdW-DF2 put the 7 from the gas 0.56 eV (77%) too low, the 5 splittings on the surface 0.29 eV (31%) too low and the 3 recombinations 0.28 eV (22%) too high. In rev-vdW-DF2, 29 differences between them of over 0.2 eV (0.87 on average) were 58% off, and 86% had the right sign. So rev-vdW-DF2 missed our pass mark (0.2 eV and 25%, with differences under 50% off and 85% right in sign). RPBE met it. Trends between faces are barely tested. No measured case had a halogen, a precursor or a large ligand, or was on Mo or a silicide.", "No measured case had B, Si, P, a bare cluster or a C–C scission, and the error in an energy of formation grows with each atom.", "A random 162 steps were searched again on PET-MAD alone, about three times as hard and from another seed. In rev-vdW-DF2 its top was over 0.1 eV lower (about 14% of a typical barrier) in 24, and that much higher in 11. Only 10 of the lower ones were converged saddles that lead to the products, and those were at most 0.5 eV lower.", "As a test of the program alone, VASP made r²SCAN+rVV10 single points on the same structures for 1099 steps of smaller fragments without spin. Its barriers differed from our DFT code's by a mean 0.004 eV (0.6% of their mean size), and by at most 0.03."], "outcome": "The top is a saddle that was converged on DFT's forces, with a negative curvature along its mode. DFT relaxations from its two sides gave the structures before and after it. Those could stop at 0.05 eV/Å, so either may be a shelf and no true minimum.", "top_above_the_reactants_eV": {"rev-vdW-DF2": 0.88, "r²SCAN+rVV10": 0.89, "optB88-vdW": 0.78, "RPBE": 0.96, "range": "0.18 eV, 21% of their mean size (0.11 eV without RPBE)"}, "reaction_energy_eV": {"rev-vdW-DF2": -0.94, "r²SCAN+rVV10": -0.97, "optB88-vdW": -1.11, "RPBE": -0.91, "range": "0.20 eV, 20% of their mean size (0.17 eV without RPBE)", "signs": "agree"}, "rates": {"about": "By transition-state theory, at kT/h over the highest in free energy of the top and the two sides, with no tunnelling, diffusion or count of equivalent paths. Where two fragments meet, a constant is per site, and is to be multiplied by both coverages. The adsorbate's atoms vibrate harmonically on a rigid slab, with imaginary modes and those under 50 cm⁻¹ raised to that, which understates the entropy of what is loosely bound.", "°C": [200, 300, 400], "forward": {"rev-vdW-DF2_zero_point_change_to_the_top_eV": -0.08, "rev-vdW-DF2_prefactor_over_the_top_at_300_°C_per_s": "1.4e+13", "log10_rate_constant_per_s": {"rev-vdW-DF2": [4.5, 6.1, 7.2], "r²SCAN+rVV10": [4.4, 6.0, 7.1], "optB88-vdW": [5.5, 6.9, 7.9], "RPBE": [3.7, 5.4, 6.6], "range": [1.8, 1.5, 1.3], "range_without_RPBE": [1.1, 0.9, 0.8]}}, "backward": {"rev-vdW-DF2_zero_point_change_to_the_top_eV": -0.02, "rev-vdW-DF2_prefactor_over_the_top_at_300_°C_per_s": "4.1e+12", "log10_rate_constant_per_s": {"rev-vdW-DF2": [-6.5, -3.1, -0.8], "r²SCAN+rVV10": [-6.9, -3.5, -1.1], "optB88-vdW": [-7.4, -3.9, -1.4], "RPBE": [-7.0, -3.6, -1.2], "range": [0.9, 0.8, 0.6], "range_without_RPBE": [0.9, 0.8, 0.6]}}}, "in_rev-vdW-DF2": {"apart": {"CCCC(C)O*": "C to 2 Al and 1 Cu; C to 1 Al (×2); C to 1 Al and 1 Cu; C to 3 Al; O to 1 Al", "CCCCC*": "C to 1 Al and 1 Cu; C to 1 Al (×2); C to 2 Al and 1 Cu", "O*": "O to 3 Al"}, "along_the_path": {"before": {"eV_against_the_top_on_the_structures_mesh": -0.65, "parting_C4–O6_Å": 1.37, "bonded": "C to 2 Al and 1 Cu; C to 1 Al (×3); C to 3 Al and 1 Cu; O to 1 Al"}, "top": {"eV_against_the_top_on_the_structures_mesh": 0.0, "parting_C4–O6_Å": 1.86, "bonded": "C to 2 Al and 1 Cu (×2); C to 1 Al and 1 Cu; C to 1 Al (×2); O to 2 Al"}, "after": {"eV_against_the_top_on_the_structures_mesh": -1.05, "parting_C4–O6_Å": 3.15, "bonded": "C to 2 Al and 1 Cu; C to 1 Al (×2); C to 1 Al and 1 Cu; O to 2 Al and 1 Cu"}}, "at_the_top": {"bonds_to_the_slab_Å": {"C1–Al(s)": [1.99, 2.23], "C1–Cu(s)": [2.16], "C2–Cu(s)": [2.33], "C2–Al(s)": [2.37], "C3–Al(s)": [2.03], "C4–Al(s)": [2.39], "C5–Al(s)": [1.96, 2.17], "C5–Cu(s)": [2.02], "O6–Al(s)": [1.79, 1.87]}, "own_bonds_Å": {"C1–C2": 1.29, "C2–C3": 1.37, "C3–C4": 1.38, "C4–C5": 1.34}, "bader_charge_e": -4.48, "bader_charges_e": {"C1": -0.88, "C2": -0.46, "C3": -0.41, "C4": -0.06, "C5": -1.23, "O6": -1.43}, "work_function_eV": {"clean": 4.6, "with_it": 4.67}, "d_band_centre_of_the_bonded_atoms_when_clean_eV": -3.3, "largest_move_of_a_slab_atom_Å": 0.82, "wavenumbers_cm-1": "433i 212 226 245 282 299 303 354 410 436 483 537 588 641 919 1246 1518 1783", "structure_Å": "C1 0.00 0.00 0.89; C2 -0.64 1.07 1.21; C3 -1.45 2.17 1.30; C4 -1.10 3.45 0.96; C5 -0.25 4.26 0.31; O6 -2.80 4.16 0.75; Al(s) 0.61 1.34 -0.79; Cu(s) -1.69 -0.19 -0.45; Al(s) 0.21 -1.80 0.07; Al(s) -3.08 2.42 0.12; Al(s) -0.46 3.85 -1.81; Cu(s) 1.62 3.73 -0.25; Al(s) 0.15 6.13 -0.08; Al(s) -2.98 5.73 -0.08"}}, "notes_on_the_results": {"doubts": ["CCCCC* moves an atom of the slab by 0.76 Å, so it doesn't simply lie on the face as that was cut.", "The top moves an atom of the slab by 0.82 Å, so it doesn't simply lie on the face as that was cut."]}, "run_times": ["a search for a fragment's poses with the learned potential PET-MAD (78 atoms): 1,164 s on 16 vCPUs (Intel Xeon).", "a search for a step's saddles with the learned potential PET-MAD (78 atoms): 703 s on 16 vCPUs (Intel Xeon).", "rev-vdW-DF2 search for a saddle and its ends in our DFT code, with the learned potential PET-MAD choosing the steps, 2 runs (78 atoms): 517 to 1,226 s each on 16 vCPUs (Intel Xeon).", "rev-vdW-DF2 relaxation of a slab in our DFT code (72 atoms): 53 s on 16 vCPUs (Intel Xeon).", "rev-vdW-DF2 single point on a slab in our DFT code, with a search for lower electronic states, 3 runs (72 to 78 atoms): 13 to 783 s each on 16 vCPUs (AMD EPYC, Intel Xeon).", "r²SCAN+rVV10 single point on a slab in our DFT code, with a search for lower electronic states, 2 runs (72 to 78 atoms): 148 to 237 s each on 16 vCPUs (Intel Xeon).", "optB88-vdW single point on a slab in our DFT code, with a search for lower electronic states, 2 runs (72 to 78 atoms): 34 to 146 s each on 16 vCPUs (AMD EPYC, Intel Xeon).", "RPBE single point on a slab in our DFT code, with a search for lower electronic states, 2 runs (72 to 78 atoms): 50 to 89 s each on 16 vCPUs (Intel Xeon).", "searches for saddles and their ends with a learned potential, and not DFT (78 atoms): 29 s on one shared H100.", "rev-vdW-DF2 force constants of an adsorbate by finite differences in our DFT code (78 atoms): 818 s on 16 vCPUs (Intel Xeon)."]}